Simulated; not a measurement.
{"formula": "CoAl3O6", "space_group": "R3", "property": "piezoelectric response", "method": {"name": "r²SCAN+U (U = 2.3 eV on Co), from the Berry phases and stresses of strained cells, the Born charges and the vibrations at Γ, at 0 K", "program": "dft", "known_error": "In our tests of r²SCAN on three crystals like wurtzite, d₃₃ was 2 to 20% from the measured one, and a soft crystal's coefficients, or those whose electrons' and atoms' parts largely cancel, can be much further off."}, "notes": ["The coefficients are the independent ones of one domain, in Voigt's notation, with x along a and y in the plane of a and b. e is for a held strain, and d for a free crystal. Both change sign in the inverted crystal.", "The remaining notes are on the crystal's structure and ground state.", "In a compound of low-spin Fe, Co or Ni without moments, the gap in r²SCAN+U can be too wide as well as too narrow."], "caution": "Some of these results are doubtful; see the notes after them.", "structure": {"cell": {"a": 4.764, "c": 12.998}, "sites": [["Co", "3a", 0, 0, 0], ["Al", "3a", 0, 0, 0.199], ["Al", "3a", 0, 0, 0.4934], ["Al", "3a", 0, 0, 0.6947], ["O", "9b", 0.0267, 0.6692, 0.7626], ["O", "9b", 0.0315, 0.3612, 0.2616]], "relaxed_in": "r²SCAN+U (U = 2.3 eV on Co)", "starting_structure": "a calculated one, made by putting other elements into a structure from the Materials Project or the Crystallography Open Database and relaxing it with the learned potential PET-OMat"}, "values": {"largest_longitudinal_e_C_per_m2": 0.35, "largest_longitudinal_d_pC_per_N": 0.9, "largest_shear_d_pC_per_N": 1.6, "size_of_hydrostatic_d_pC_per_N": 0.5, "largest_longitudinal_g_mV_m_per_N": 11.0, "largest_thickness_coupling_k2_percent": 0.3, "largest_shear_thickness_coupling_k2_percent": 0.5, "largest_clamped_film_e31f_C_per_m2": 0.28, "largest_harvesting_figure_GPa": 0.85, "e_C_per_m2": {"e11": -0.1, "e14": -0.01, "e15": 0.22, "e22": 0.11, "e31": 0.25, "e33": -0.06}, "d_pC_per_N": {"d11": -0.2, "d14": 0.1, "d15": 1.3, "d22": 0.4, "d31": 0.5, "d33": -0.4}, "elastic_constants_GPa": {"C11": 488, "C12": 159, "C13": 143, "C33": 474, "C44": 165, "C14": 8.1, "C15": -17.9}}, "ground_state": {"method": "r²SCAN+U", "program": "dft", "energy_above_hull_meV_per_atom": 23, "magnetic_order": "none"}, "notes_on_the_results": {"notes": ["The longitudinal e is largest in size along (x, y, z) = (0.21, 0.86, 0.47), at +0.35 C/m². Of that, +0.01 comes from the electrons with the atoms held, and +0.34 from the atoms' shifts.", "A plate's most nearly longitudinal thickness vibration has a coupling k² of up to 0.3%, with the plate's normal along (x, y, z) = (0.17, 0.87, 0.47). Along it, the static permittivity with the cell held is 9.4, and the stiffness against stretching is 486 GPa. A shear thickness vibration's k² is up to 0.5%, with the normal along (x, y, z) = (0.60, 0.80, −0.03). Its motion is along (x, y, z) = (−0.44, 0.30, 0.85), with an e of 0.26 C/m² in size and a stiffness at zero field of 164 GPa. The static permittivity along that normal is 9.1.", "In a film that its substrate holds in the plane, the transverse coefficient e₃₁,f, which is the charge on its faces for a stretch in the plane, is up to 0.28 C/m² in size, with the film's normal along (x, y, z) = (0.00, −0.18, 0.98). With that normal, e₃₁,f is +0.28 C/m² for a stretch along (x, y, z) = (0.99, −0.14, −0.02), against +0.21 for one across that. Of the +0.28, +0.08 comes from the electrons with the atoms held, and +0.20 from the atoms' shifts, to which the vibration at 393 cm⁻¹ (75% Al and 16% Co, by kinetic energy) gives +0.36. The harvesting figure e₃₁,f²/ε is up to 0.85 GPa, with the normal along (x, y, z) = (0.18, 0.08, 0.98), where the film's relative permittivity is 10.6.", "In size, the largest longitudinal d is 0.9 pC/N, along (x, y, z) = (0.17, 0.88, 0.44). The largest voltage coefficient g of a plate with electrodes on its faces, which is d over the free crystal's permittivity, both along its normal, is 11.0 mV m/N, along (x, y, z) = (0.17, 0.89, 0.42). The largest shear coefficient of any cut is 1.6 pC/N in size, with the field along (x, y, z) = (0.65, 0.76, 0.00), and the shear in a plane that contains the field. The hydrostatic coefficient, which is the polarisation that an equal pressure on all sides gives, is 0.5 pC/N in size. For a field along the polar axis, in whichever sense gives the larger result, the least of the three principal strain coefficients is −0.4 pC/N. That is no further from zero than its error of 0.8 pC/N, so its sign isn't settled."]}, "run_times": {"this_property": ["r²SCAN+U DFPT Γ-point phonons, permittivity and Born charges with their ground state (10 atoms, 100 k-points, further k-points of its own for the field's response): 19 s on 16 vCPUs (AMD EPYC).", "r²SCAN+U single point with Berry-phase polarisation, 5 runs (10 atoms, 6×6×6 k-mesh): 13 to 25 s each on 4 vCPUs (AMD EPYC), summing to 1.7 min.", "Together these used 12 vCPU-minutes."]}}